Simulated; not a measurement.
{"formula": "Ca2Cu2In", "space_group": "C2/c", "property": "electric field gradients and quadrupole couplings", "method": {"name": "r²SCAN", "program": "dft", "known_error": "In our tests on 74 crystals, 83 quadrupole couplings of various elements lay typically 10% from the measured ones, and within 25% four times in five, though small ones can be far off."}, "notes": ["The gradients are for atoms at rest. Vzz is the tensor's principal value of largest size. A coupling is the size of eQVzz/h, for the isotope's tabulated quadrupole moment Q (Stone, IAEA, INDC(NDS)-0833, 2021).", "Spin–orbit coupling is left out, which can move the gradients at and beside In. In our tests it moved some heavy elements' by next to nothing, and Bi's in Bi₂Se₃ by over half."], "caution": "Some of these results are doubtful; see the notes after them.", "structure": {"cell": {"a": 9.898, "b": 5.698, "c": 8.125, "beta": 103.62}, "sites": [["Ca", "8f", 0.1489, 0.1444, 0.1487], ["Cu", "8f", 0.1414, 0.3548, 0.4986], ["In", "4e", 0, 0.6457, 0.25]], "relaxed_in": "r²SCAN", "starting_structure": "a calculated one from the Alexandria database"}, "values": {"sites": {"Ca": {"Vzz_1e21_V_per_m2": 1.49, "asymmetry": 0.57, "isotope": "43Ca", "quadrupole_coupling_size_MHz": 1.47, "highest_NQR_line_MHz": 0.305}, "Cu": {"Vzz_1e21_V_per_m2": 5.53, "asymmetry": 0.09, "Vzz_axis": "at 89° to its shortest bond (to Cu)", "isotope": "63Cu", "quadrupole_coupling_size_MHz": 29.4, "highest_NQR_line_MHz": 14.7}, "In": {"Vzz_1e21_V_per_m2": 2.19, "asymmetry": 0.68, "isotope": "115In", "quadrupole_coupling_size_MHz": 41.0, "highest_NQR_line_MHz": 6.57}}}, "ground_state": {"method": "r²SCAN", "program": "dft", "energy_above_hull_meV_per_atom": 28, "magnetic_order": "none"}, "notes_on_the_results": {"notes": ["Among the atoms of Cu, Vzz lies along 2 different directions.", "By Löwdin's projections, Cu's d orbitals hold 9.77 electrons, and dxy + dx²−y² − (dxz + dyz)/2 − dz² is −0.01, with z along the axis of Vzz. These counts move charge from anions to cations, so they compare only between sites with like neighbours, and to about 0.03 electron. A positive imbalance makes Vzz more positive, but uneven p orbitals, which aren't counted, often outweigh it.", "At Ca and In, a coarser mesh of k-points may change the gradient by up to a quarter, or by 0.04 × 10²¹ V/m² where it is small.", "The remaining notes are on the crystal's structure and ground state.", "Another structure of this formula, one built by analogy with a form of Ca₂Cu₂Ga, in space group Immm, lies 6 meV per atom below the crystal."]}, "run_times": {"this_property": ["r²SCAN single point with electric field gradients, 2 runs (10 atoms): 18 s (847 k-points) and 42 s (1,920 k-points) on 16 vCPUs (AMD EPYC).", "r²SCAN single point (10 atoms, 405 k-points): 17 s on 16 vCPUs (AMD EPYC).", "Together these used 21 vCPU-minutes."]}}